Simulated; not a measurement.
{"series": "Exchange of NEtMe in Ti(NEtMe)4 with a co-reactant, in the gas", "what_changes": "the co-reactant", "about": "These values are gathered from the members' own records, and the series may have further members that aren't given here. A pair of members is compared in the methods that have both. The methods disagree on it if two put it in opposite orders, each by more than any stated margin, and it's otherwise too close to tell if one is within that margin. Signs are counted likewise. A percentage is null where the mean size is within the margin. Agreement between methods doesn't show that they're right.", "quantities": [{"quantity": "the reaction's enthalpy at 298 K, in kJ/mol", "methods_and_checks": ["Single points, in Gaussian bases, on PBE0-D3(BJ) structures, with shared vibrational and spin–orbit terms. CCSD(T) is in a triple-zeta basis, with MP2's correction to quadruple zeta. A member may never have been made. The check that follows covers only the members that are marked as within it. On 30 measured exchange enthalpies (nearly all the mean, per ligand, of replacing all of a centre's halides, methyls or hydrides with HF or water), ωB97M-V is off by a mean of 5 kJ/mol (11%), and passes the marks that were set beforehand."], "members": [{"member": "H2, which leaves H on the centre and gives H–NEtMe", "ωB97M-V": 79.7, "PBE0-D3(BJ)": 83.6, "r²SCAN-D4": 92.5, "ωB97M(2)": 86.6}, {"member": "SiH4, which leaves H on the centre and gives SiH3–NEtMe", "ωB97M-V": 48.9, "PBE0-D3(BJ)": 56.8, "r²SCAN-D4": 61.1, "ωB97M(2)": 56.3}, {"member": "HF, which leaves F on the centre and gives H–NEtMe", "ωB97M-V": -117.6, "PBE0-D3(BJ)": -112.0, "r²SCAN-D4": -123.2, "ωB97M(2)": -114.0}, {"member": "NH3, which leaves NH2 on the centre and gives H–NEtMe", "ωB97M-V": 7.7, "PBE0-D3(BJ)": 10.9, "r²SCAN-D4": 9.3, "ωB97M(2)": 11.4}, {"member": "H2O, which leaves OH on the centre and gives H–NEtMe", "ωB97M-V": -53.7, "PBE0-D3(BJ)": -49.0, "r²SCAN-D4": -55.9, "ωB97M(2)": -50.8}, {"member": "H2S, which leaves SH on the centre and gives H–NEtMe", "ωB97M-V": -40.6, "PBE0-D3(BJ)": -45.9, "r²SCAN-D4": -46.0, "ωB97M(2)": -46.5}], "agreement": {"margin": 4.0, "all methods": {"on_each_member's_sign": {"agree": 6, "disagree": 0}, "on_each_pair's_order": {"agree": 14, "disagree": 0, "too_close_to_tell": 1}}, "PBE0-D3(BJ) against ωB97M-V": {"on_each_member's_sign": {"agree": 6, "disagree": 0}, "on_each_pair's_order": {"agree": 14, "disagree": 0, "too_close_to_tell": 1}, "mean_difference": 3.33, "mean_absolute_difference_as_percent_of_the_mean_size": 8.8, "mean_absolute_difference_in_changes_between_members_as_percent_of_their_mean_size": 5.5}, "r²SCAN-D4 against ωB97M-V": {"on_each_member's_sign": {"agree": 6, "disagree": 0}, "on_each_pair's_order": {"agree": 15, "disagree": 0}, "mean_difference": 2.23, "mean_absolute_difference_as_percent_of_the_mean_size": 11.4, "mean_absolute_difference_in_changes_between_members_as_percent_of_their_mean_size": 11.1}, "ωB97M(2) against ωB97M-V": {"on_each_member's_sign": {"agree": 6, "disagree": 0}, "on_each_pair's_order": {"agree": 15, "disagree": 0}, "mean_difference": 3.1, "mean_absolute_difference_as_percent_of_the_mean_size": 8.7, "mean_absolute_difference_in_changes_between_members_as_percent_of_their_mean_size": 5.9}}}, {"quantity": "the saddle point's enthalpy over the separate reactants at 298 K, in kJ/mol", "methods_and_checks": ["Single points, in Gaussian bases, on PBE0-D3(BJ) structures, with shared vibrational and spin–orbit terms. CCSD(T) is in a triple-zeta basis, with MP2's correction to quadruple zeta. A member may never have been made. The check that follows covers only the members that are marked as within it. A check on 9 measured activation energies (of β-hydride elimination from alkyls of B, Al and Ga, and of the decay of SiH4, Si2H6 and GeH4) missed its marks, as only 5 gave a saddle in PBE0. With ωB97M-V added for such saddles, 9 of the same cases give one, and ωB97M-V is off by a mean of 10 kJ/mol (6.3%), and most on Si2H6, whose saddle lies under its products. Its changes between like molecules are 83% off, and too few are clear for a verdict. Any complex of the two reactants isn't calculated here. Where a Lewis acid meets a base such as NH3 or H2O, the barrier from their complex can be higher by 100 kJ/mol or more."], "members": [{"member": "H2, which leaves H on the centre and gives H–NEtMe", "ωB97M-V": 118.3, "PBE0-D3(BJ)": 105.4, "r²SCAN-D4": 107.9, "ωB97M(2)": 116.1}, {"member": "HF, which leaves F on the centre and gives H–NEtMe", "note": "The saddle lies below the separate reactants, which first bind to each other.", "ωB97M-V": -39.8, "PBE0-D3(BJ)": -43.4, "r²SCAN-D4": -52.3, "ωB97M(2)": -40.9}, {"member": "NH3, which leaves NH2 on the centre and gives H–NEtMe", "ωB97M-V": 52.7, "PBE0-D3(BJ)": 45.6, "r²SCAN-D4": 42.6, "ωB97M(2)": 48.7}, {"member": "H2O, which leaves OH on the centre and gives H–NEtMe", "ωB97M-V": 2.2, "PBE0-D3(BJ)": 2.6, "r²SCAN-D4": -4.7, "ωB97M(2)": 2.0}, {"member": "H2S, which leaves SH on the centre and gives H–NEtMe", "ωB97M-V": 10.0, "PBE0-D3(BJ)": -5.4, "r²SCAN-D4": -7.9, "ωB97M(2)": 7.4}], "agreement": {"margin": 4.0, "all methods": {"on_each_member's_sign": {"agree": 3, "disagree": 1, "too_close_to_tell": 1}, "on_each_pair's_order": {"agree": 9, "disagree": 1}}, "PBE0-D3(BJ) against ωB97M-V": {"on_each_member's_sign": {"agree": 3, "disagree": 1, "too_close_to_tell": 1}, "on_each_pair's_order": {"agree": 9, "disagree": 1}, "mean_difference": -7.72, "mean_absolute_difference_as_percent_of_the_mean_size": 17.7, "mean_absolute_difference_in_changes_between_members_as_percent_of_their_mean_size": 11.2}, "r²SCAN-D4 against ωB97M-V": {"on_each_member's_sign": {"agree": 3, "disagree": 1, "too_close_to_tell": 1}, "on_each_pair's_order": {"agree": 9, "disagree": 0, "too_close_to_tell": 1}, "mean_difference": -11.6, "mean_absolute_difference_as_percent_of_the_mean_size": 25.9, "mean_absolute_difference_in_changes_between_members_as_percent_of_their_mean_size": 6.7}, "ωB97M(2) against ωB97M-V": {"on_each_member's_sign": {"agree": 4, "disagree": 0, "too_close_to_tell": 1}, "on_each_pair's_order": {"agree": 10, "disagree": 0}, "mean_difference": -2.02, "mean_absolute_difference_as_percent_of_the_mean_size": 4.5, "mean_absolute_difference_in_changes_between_members_as_percent_of_their_mean_size": 2.5}}}]}